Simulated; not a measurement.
{"formula": "VOCl", "space_group": "Pmmn", "property": "electric field gradients and quadrupole couplings", "method": {"name": "r²SCAN+U+rVV10 (U = 1 eV on V)", "program": "dft", "known_error": "In our tests on 74 crystals, none a known magnet or with a U, 83 quadrupole couplings lay typically 10% from the measured ones, but small ones can be far off, and in four salts with nearly degenerate d orbitals Fe's Mössbauer splittings were mostly 1.6 to 3 times too large."}, "notes": ["The gradients are for atoms at rest. Vzz is the tensor's principal value of largest size. A coupling is the size of eQVzz/h, for the isotope's tabulated quadrupole moment Q (Stone, IAEA, INDC(NDS)-0833, 2021).", "The gradients are those of the magnetic state, whose order, uneven filling of the orbitals or slight distortion can give a site a gradient or an asymmetry that the structure's symmetry forbids. Where it makes a site's atoms differ, the largest is given. An NQR line leaves out the hyperfine field of that order, which would split it.", "The remaining notes are on the crystal's structure and ground state.", "In our tests on oxides, the gap in r²SCAN with a U missed measured ones by 0.5 eV on average, and was about as often too wide as too narrow.", "r²SCAN+U+rVV10 can choose the wrong magnetic order, or give one to a crystal that really has none."], "caution": "The crystal's structure or ground state is in some doubt; see the notes after the results.", "values": {"sites": {"V": {"Vzz_1e21_V_per_m2": -5.73, "asymmetry": 0.77, "isotope": "51V", "quadrupole_coupling_size_MHz": 7.2, "highest_NQR_line_MHz": 1.44}, "O": {"Vzz_1e21_V_per_m2": 1.98, "asymmetry": 0.16, "isotope": "17O", "quadrupole_coupling_size_MHz": 1.22, "highest_NQR_line_MHz": 0.365}, "Cl": {"Vzz_1e21_V_per_m2": -5.66, "asymmetry": 0.14, "Vzz_axis": "along b", "isotope": "35Cl", "quadrupole_coupling_size_MHz": 11.2, "highest_NQR_line_MHz": 5.61}}}, "structure": {"origin_choice": 2, "cell": {"a": 3.31, "b": 3.753, "c": 7.917}, "sites": [["V", "2a", 0.25, 0.25, 0.1166], ["O", "2b", 0.25, 0.75, 0.0457], ["Cl", "2b", 0.25, 0.75, 0.6687]], "relaxed_in": "r²SCAN+U+rVV10 (U = 1 eV on V)", "starting_structure": "a measured one from the Crystallography Open Database"}, "ground_state": {"method": "r²SCAN+U+rVV10", "program": "dft", "energy_above_hull_meV_per_atom": 0, "magnetic_order": "antiferromagnetic"}, "notes_on_the_results": {"notes": ["By Löwdin's projections, Cl's p orbital along the axis of Vzz holds 1.90 electrons, and the two across it 1.78 each on average. These counts move charge from anions to cations, so they compare only between sites with like neighbours, and to about 0.03 electron. In our tests an imbalance of under 0.2 electron followed the gradient poorly.", "The remaining notes are on the crystal's structure and ground state.", "In its magnetic order, a distortion strains the crystal by up to 0.3%, which is averaged out in the structure that is given.", "The electrons with a U may settle in several states, and this is the lowest that a search found in this cell."]}, "run_times": {"this_property": ["r²SCAN+U+rVV10 single point with electric field gradients (12 atoms, 192 k-points, spin-polarised): 20 s on 16 vCPUs (AMD EPYC).", "r²SCAN+U+rVV10 single point (12 atoms, 192 k-points, spin-polarised): 29 s on 16 vCPUs (AMD EPYC).", "Together these used 13 vCPU-minutes."]}}